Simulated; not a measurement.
{"series": "A free film of a compound in the phase tetragonal (P4₂/nmc) with (110) faces, 6 layers of cations thick, at its crystal's own lattice, with 1 × (3 O replaced by 2 N) on each face of the cell", "what_changes": "the compound", "about": "These values are gathered from the members' own records, and the series may have further members that aren't given here. A pair of members is compared in the methods that have both. The methods disagree on it if two put it in opposite orders, each by more than any stated margin, and it's otherwise too close to tell if one is within that margin. Signs are counted likewise. A percentage is null where the mean size is within the margin. Agreement between methods doesn't show that they're right.", "quantities": [{"quantity": "the mean surface energy of its two faces, against free NH3 and H2O at 0 K, in J/m²", "methods_and_checks": ["Single points, in VASP unless another code is named, on r²SCAN+rVV10 structures that the learned potential PET-MAD searched, at 0 K with static nuclei. One-shot HSE06 is HSE06's energy and levels on r²SCAN+rVV10's orbitals, without self-consistency. It hasn't been checked against measurements. A search with twice the effort, from another seed, found a lower form, by over 0.02 J/m², in 3 of 34 films with an ending or moved ions that keep their phase. The largest gain was 0.09 J/m², or 8% of their mean surface energy. The records give the forms so found, but a film with no such start may have missed as much."], "members": [{"member": "HfO2", "note": "A film that we count as having left this phase is 0.35 J/m² lower in r²SCAN+rVV10. Any faces with which it leaves its phase are passed over, so its faces needn't be those that it has at other thicknesses.", "r²SCAN+rVV10": 5.311, "r²SCAN": 4.963, "PBEsol": 4.561, "LDA": 5.124, "one-shot HSE06": 4.502, "HSE06": 4.495}, {"member": "ZrO2", "note": "A film that we count as having left this phase is 0.27 J/m² lower in r²SCAN+rVV10. Any faces with which it leaves its phase are passed over, so its faces needn't be those that it has at other thicknesses. The bare film that its change counts from is only metastable, 0.54 J/m² over one that has left the phase, in r²SCAN+rVV10.", "r²SCAN+rVV10": 5.158, "r²SCAN": 4.838, "PBEsol": 4.455, "LDA": 5.018, "one-shot HSE06": 4.439, "HSE06": 4.446}], "agreement": {"margin": 0.02, "all methods": {"on_each_member's_sign": {"agree": 2, "disagree": 0}, "on_each_pair's_order": {"agree": 1, "disagree": 0}}, "r²SCAN against r²SCAN+rVV10": {"on_each_member's_sign": {"agree": 2, "disagree": 0}, "on_each_pair's_order": {"agree": 1, "disagree": 0}, "mean_difference": -0.334, "mean_absolute_difference_as_percent_of_the_mean_size": 6.4, "mean_absolute_difference_in_changes_between_members_as_percent_of_their_mean_size": 18.3}, "PBEsol against r²SCAN+rVV10": {"on_each_member's_sign": {"agree": 2, "disagree": 0}, "on_each_pair's_order": {"agree": 1, "disagree": 0}, "mean_difference": -0.727, "mean_absolute_difference_as_percent_of_the_mean_size": 13.9, "mean_absolute_difference_in_changes_between_members_as_percent_of_their_mean_size": 30.7}, "LDA against r²SCAN+rVV10": {"on_each_member's_sign": {"agree": 2, "disagree": 0}, "on_each_pair's_order": {"agree": 1, "disagree": 0}, "mean_difference": -0.164, "mean_absolute_difference_as_percent_of_the_mean_size": 3.1, "mean_absolute_difference_in_changes_between_members_as_percent_of_their_mean_size": 30.7}, "one-shot HSE06 against r²SCAN+rVV10": {"on_each_member's_sign": {"agree": 2, "disagree": 0}, "on_each_pair's_order": {"agree": 1, "disagree": 0}, "mean_difference": -0.764, "mean_absolute_difference_as_percent_of_the_mean_size": 14.6, "mean_absolute_difference_in_changes_between_members_as_percent_of_their_mean_size": 58.8}, "HSE06 against r²SCAN+rVV10": {"on_each_member's_sign": {"agree": 2, "disagree": 0}, "on_each_pair's_order": {"agree": 1, "disagree": 0}, "mean_difference": -0.764, "mean_absolute_difference_as_percent_of_the_mean_size": 14.6, "mean_absolute_difference_in_changes_between_members_as_percent_of_their_mean_size": 68.0}}}, {"quantity": "the film's energy over the compound's usual crystal, against free NH3 and H2O at 0 K, in meV per cation", "methods_and_checks": ["Single points, in VASP unless another code is named, on r²SCAN+rVV10 structures that the learned potential PET-MAD searched, at 0 K with static nuclei. One-shot HSE06 is HSE06's energy and levels on r²SCAN+rVV10's orbitals, without self-consistency. It hasn't been checked against measurements. A search with twice the effort, from another seed, found a lower form, by over 0.02 J/m², in 3 of 34 films with an ending or moved ions that keep their phase. The largest gain was 0.09 J/m², or 8% of their mean surface energy. The records give the forms so found, but a film with no such start may have missed as much."], "members": [{"member": "HfO2", "note": "A film that we count as having left this phase is 0.35 J/m² lower in r²SCAN+rVV10. Any faces with which it leaves its phase are passed over, so its faces needn't be those that it has at other thicknesses.", "r²SCAN+rVV10": 1564.4, "r²SCAN": 1490.0, "PBEsol": 1368.5, "LDA": 1500.7, "one-shot HSE06": 1373.2, "HSE06": 1370.4}, {"member": "ZrO2", "note": "A film that we count as having left this phase is 0.27 J/m² lower in r²SCAN+rVV10. Any faces with which it leaves its phase are passed over, so its faces needn't be those that it has at other thicknesses. The bare film that its change counts from is only metastable, 0.54 J/m² over one that has left the phase, in r²SCAN+rVV10.", "r²SCAN+rVV10": 1480.3, "r²SCAN": 1411.1, "PBEsol": 1304.8, "LDA": 1435.6, "one-shot HSE06": 1318.2, "HSE06": 1318.8}], "agreement": {"margin": 3.0, "all methods": {"on_each_member's_sign": {"agree": 2, "disagree": 0}, "on_each_pair's_order": {"agree": 1, "disagree": 0}}, "r²SCAN against r²SCAN+rVV10": {"on_each_member's_sign": {"agree": 2, "disagree": 0}, "on_each_pair's_order": {"agree": 1, "disagree": 0}, "mean_difference": -71.8, "mean_absolute_difference_as_percent_of_the_mean_size": 4.7, "mean_absolute_difference_in_changes_between_members_as_percent_of_their_mean_size": 6.2}, "PBEsol against r²SCAN+rVV10": {"on_each_member's_sign": {"agree": 2, "disagree": 0}, "on_each_pair's_order": {"agree": 1, "disagree": 0}, "mean_difference": -186.0, "mean_absolute_difference_as_percent_of_the_mean_size": 12.2, "mean_absolute_difference_in_changes_between_members_as_percent_of_their_mean_size": 24.3}, "LDA against r²SCAN+rVV10": {"on_each_member's_sign": {"agree": 2, "disagree": 0}, "on_each_pair's_order": {"agree": 1, "disagree": 0}, "mean_difference": -54.2, "mean_absolute_difference_as_percent_of_the_mean_size": 3.6, "mean_absolute_difference_in_changes_between_members_as_percent_of_their_mean_size": 22.6}, "one-shot HSE06 against r²SCAN+rVV10": {"on_each_member's_sign": {"agree": 2, "disagree": 0}, "on_each_pair's_order": {"agree": 1, "disagree": 0}, "mean_difference": -177.0, "mean_absolute_difference_as_percent_of_the_mean_size": 11.6, "mean_absolute_difference_in_changes_between_members_as_percent_of_their_mean_size": 34.6}, "HSE06 against r²SCAN+rVV10": {"on_each_member's_sign": {"agree": 2, "disagree": 0}, "on_each_pair's_order": {"agree": 1, "disagree": 0}, "mean_difference": -178.0, "mean_absolute_difference_as_percent_of_the_mean_size": 11.7, "mean_absolute_difference_in_changes_between_members_as_percent_of_their_mean_size": 38.6}}}, {"quantity": "the film's gap, in eV", "methods_and_checks": ["Single points, in VASP unless another code is named, on r²SCAN+rVV10 structures that the learned potential PET-MAD searched, at 0 K with static nuclei. One-shot HSE06 is HSE06's energy and levels on r²SCAN+rVV10's orbitals, without self-consistency. The crystals' ionisation energies in HSE06, one-shot or self-consistent, against 9 from photoemission on oxides and GaN: 7% off on average (our mark is 10%), and 3 are too large in size; the changes between them are 71% off (mark 50%), and 24 of 27 go the right way. This missed our marks. A search with twice the effort, from another seed, found a lower form, by over 0.02 J/m², in 3 of 34 films with an ending or moved ions that keep their phase. The largest gain was 0.09 J/m², or 8% of their mean surface energy. The records give the forms so found, but a film with no such start may have missed as much. One-shot gaps are wider than self-consistent ones by 10% in TiO2, 32% in CeO2, and within 5% of them in our other compounds that had both."], "members": [{"member": "HfO2", "note": "A film that we count as having left this phase is 0.35 J/m² lower in r²SCAN+rVV10. Any faces with which it leaves its phase are passed over, so its faces needn't be those that it has at other thicknesses.", "r²SCAN+rVV10": 3.33, "one-shot HSE06": 4.28, "HSE06": 4.22}, {"member": "ZrO2", "note": "A film that we count as having left this phase is 0.27 J/m² lower in r²SCAN+rVV10. Any faces with which it leaves its phase are passed over, so its faces needn't be those that it has at other thicknesses. The bare film that its change counts from is only metastable, 0.54 J/m² over one that has left the phase, in r²SCAN+rVV10.", "r²SCAN+rVV10": 3.1, "one-shot HSE06": 4.09, "HSE06": 4.01}], "agreement": {"margin": 0.05, "all methods": {"on_each_member's_sign": {"agree": 2, "disagree": 0}, "on_each_pair's_order": {"agree": 1, "disagree": 0}}, "one-shot HSE06 against r²SCAN+rVV10": {"on_each_member's_sign": {"agree": 2, "disagree": 0}, "on_each_pair's_order": {"agree": 1, "disagree": 0}, "mean_difference": 0.97, "mean_absolute_difference_as_percent_of_the_mean_size": 30.2, "mean_absolute_difference_in_changes_between_members_as_percent_of_their_mean_size": 17.4}, "HSE06 against r²SCAN+rVV10": {"on_each_member's_sign": {"agree": 2, "disagree": 0}, "on_each_pair's_order": {"agree": 1, "disagree": 0}, "mean_difference": 0.9, "mean_absolute_difference_as_percent_of_the_mean_size": 28.0, "mean_absolute_difference_in_changes_between_members_as_percent_of_their_mean_size": 8.7}}}, {"quantity": "the crystal's ionisation energy through the film's faces, as their mean, in eV", "methods_and_checks": ["Single points, in VASP unless another code is named, on r²SCAN+rVV10 structures that the learned potential PET-MAD searched, at 0 K with static nuclei. One-shot HSE06 is HSE06's energy and levels on r²SCAN+rVV10's orbitals, without self-consistency. The crystals' ionisation energies in HSE06, one-shot or self-consistent, against 9 from photoemission on oxides and GaN: 7% off on average (our mark is 10%), and 3 are too large in size; the changes between them are 71% off (mark 50%), and 24 of 27 go the right way. This missed our marks. A search with twice the effort, from another seed, found a lower form, by over 0.02 J/m², in 3 of 34 films with an ending or moved ions that keep their phase. The largest gain was 0.09 J/m², or 8% of their mean surface energy. The records give the forms so found, but a film with no such start may have missed as much. One-shot gaps are wider than self-consistent ones by 10% in TiO2, 32% in CeO2, and within 5% of them in our other compounds that had both."], "members": [{"member": "HfO2", "note": "A film that we count as having left this phase is 0.35 J/m² lower in r²SCAN+rVV10. Any faces with which it leaves its phase are passed over, so its faces needn't be those that it has at other thicknesses.", "r²SCAN+rVV10": 8.5, "one-shot HSE06": 9.21, "HSE06": 9.24}, {"member": "ZrO2", "note": "A film that we count as having left this phase is 0.27 J/m² lower in r²SCAN+rVV10. Any faces with which it leaves its phase are passed over, so its faces needn't be those that it has at other thicknesses. The bare film that its change counts from is only metastable, 0.54 J/m² over one that has left the phase, in r²SCAN+rVV10.", "r²SCAN+rVV10": 8.28, "one-shot HSE06": 9.0, "HSE06": 9.04}], "agreement": {"margin": 0.05, "all methods": {"on_each_member's_sign": {"agree": 2, "disagree": 0}, "on_each_pair's_order": {"agree": 1, "disagree": 0}}, "one-shot HSE06 against r²SCAN+rVV10": {"on_each_member's_sign": {"agree": 2, "disagree": 0}, "on_each_pair's_order": {"agree": 1, "disagree": 0}, "mean_difference": 0.715, "mean_absolute_difference_as_percent_of_the_mean_size": 8.5, "mean_absolute_difference_in_changes_between_members_as_percent_of_their_mean_size": 4.5}, "HSE06 against r²SCAN+rVV10": {"on_each_member's_sign": {"agree": 2, "disagree": 0}, "on_each_pair's_order": {"agree": 1, "disagree": 0}, "mean_difference": 0.75, "mean_absolute_difference_as_percent_of_the_mean_size": 8.9, "mean_absolute_difference_in_changes_between_members_as_percent_of_their_mean_size": 9.1}}}, {"quantity": "the energy of the change from the bare film, against free NH3 and H2O at 0 K, in eV for each (3 O replaced by 2 N)", "methods_and_checks": ["Single points, in VASP unless another code is named, on r²SCAN+rVV10 structures that the learned potential PET-MAD searched, at 0 K with static nuclei. One-shot HSE06 is HSE06's energy and levels on r²SCAN+rVV10's orbitals, without self-consistency. It hasn't been checked against measurements. A search with twice the effort, from another seed, found a lower form, by over 0.02 J/m², in 3 of 34 films with an ending or moved ions that keep their phase. The largest gain was 0.09 J/m², or 8% of their mean surface energy. The records give the forms so found, but a film with no such start may have missed as much."], "members": [{"member": "HfO2", "note": "A film that we count as having left this phase is 0.35 J/m² lower in r²SCAN+rVV10. Any faces with which it leaves its phase are passed over, so its faces needn't be those that it has at other thicknesses.", "r²SCAN+rVV10": 4.91, "r²SCAN": 4.809, "PBEsol": 4.279, "LDA": 4.659, "one-shot HSE06": 4.278, "HSE06": 4.272}, {"member": "ZrO2", "note": "A film that we count as having left this phase is 0.27 J/m² lower in r²SCAN+rVV10. Any faces with which it leaves its phase are passed over, so its faces needn't be those that it has at other thicknesses. The bare film that its change counts from is only metastable, 0.54 J/m² over one that has left the phase, in r²SCAN+rVV10.", "r²SCAN+rVV10": 4.988, "r²SCAN": 4.894, "PBEsol": 4.344, "LDA": 4.732, "one-shot HSE06": 4.382, "HSE06": 4.395}], "agreement": {"margin": 0.03, "all methods": {"on_each_member's_sign": {"agree": 2, "disagree": 0}, "on_each_pair's_order": {"agree": 1, "disagree": 0}}, "r²SCAN against r²SCAN+rVV10": {"on_each_member's_sign": {"agree": 2, "disagree": 0}, "on_each_pair's_order": {"agree": 1, "disagree": 0}, "mean_difference": -0.0975, "mean_absolute_difference_as_percent_of_the_mean_size": 2.0, "mean_absolute_difference_in_changes_between_members_as_percent_of_their_mean_size": 9.0}, "PBEsol against r²SCAN+rVV10": {"on_each_member's_sign": {"agree": 2, "disagree": 0}, "on_each_pair's_order": {"agree": 1, "disagree": 0}, "mean_difference": -0.638, "mean_absolute_difference_as_percent_of_the_mean_size": 12.9, "mean_absolute_difference_in_changes_between_members_as_percent_of_their_mean_size": 16.7}, "LDA against r²SCAN+rVV10": {"on_each_member's_sign": {"agree": 2, "disagree": 0}, "on_each_pair's_order": {"agree": 1, "disagree": 0}, "mean_difference": -0.254, "mean_absolute_difference_as_percent_of_the_mean_size": 5.1, "mean_absolute_difference_in_changes_between_members_as_percent_of_their_mean_size": 6.4}, "one-shot HSE06 against r²SCAN+rVV10": {"on_each_member's_sign": {"agree": 2, "disagree": 0}, "on_each_pair's_order": {"agree": 1, "disagree": 0}, "mean_difference": -0.619, "mean_absolute_difference_as_percent_of_the_mean_size": 12.5, "mean_absolute_difference_in_changes_between_members_as_percent_of_their_mean_size": 33.3}, "HSE06 against r²SCAN+rVV10": {"on_each_member's_sign": {"agree": 2, "disagree": 0}, "on_each_pair's_order": {"agree": 1, "disagree": 0}, "mean_difference": -0.616, "mean_absolute_difference_as_percent_of_the_mean_size": 12.4, "mean_absolute_difference_in_changes_between_members_as_percent_of_their_mean_size": 57.7}}}, {"quantity": "the mean surface stress, in N/m", "methods_and_checks": ["Single points, in VASP unless another code is named, on r²SCAN+rVV10 structures that the learned potential PET-MAD searched, at 0 K with static nuclei. One-shot HSE06 is HSE06's energy and levels on r²SCAN+rVV10's orbitals, without self-consistency. It hasn't been checked against measurements. A search with twice the effort, from another seed, found a lower form, by over 0.02 J/m², in 3 of 34 films with an ending or moved ions that keep their phase. The largest gain was 0.09 J/m², or 8% of their mean surface energy. The records give the forms so found, but a film with no such start may have missed as much."], "members": [{"member": "HfO2", "note": "A film that we count as having left this phase is 0.35 J/m² lower in r²SCAN+rVV10. Any faces with which it leaves its phase are passed over, so its faces needn't be those that it has at other thicknesses.", "r²SCAN+rVV10": 1.17}, {"member": "ZrO2", "note": "A film that we count as having left this phase is 0.27 J/m² lower in r²SCAN+rVV10. Any faces with which it leaves its phase are passed over, so its faces needn't be those that it has at other thicknesses. The bare film that its change counts from is only metastable, 0.54 J/m² over one that has left the phase, in r²SCAN+rVV10.", "r²SCAN+rVV10": 0.91}]}]}